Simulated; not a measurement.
{"formula": "Bi6SnTe10", "space_group": "R-3m", "property": "refractive index and optical absorption", "method": {"name": "r²SCAN+rVV10 by independent particles, moved to HSE06's gap, without excitons, local fields, phonons or spin–orbit coupling", "program": "dft", "known_error": "In our test on PbTe, whose gap spin–orbit coupling nearly closes, this method falsely made it a solar cell of 28% efficiency."}, "notes": ["Local fields would lower the index and the absorption most for light polarised perpendicular to its layers. In our tests on four layered semiconductors, that index less the one within the layers was 0.2 to 0.6 too high, so a large birefringence may be half the real one, and a small one many times too small or of the wrong sign. If p, d or f levels of Bi and Te form a band edge, spin–orbit coupling mixes them, which can brighten a weak or forbidden transition, though not one that parity forbids.", "The onsets share the error of HSE06's gap. In our tests on 56 compounds of Tl, Pb or Bi, HSE06 without spin–orbit coupling missed the measured gap by 0.5 eV on average, and was usually too wide.", "Coordinates of k are in the reciprocal axes of the conventional cell.", "The remaining notes are on the crystal's structure and ground state.", "The ground state's band edges weren't searched for again with spin–orbit coupling, so its gap with that may be too wide. The ground state's two gaps alone don't show whether spin–orbit coupling has inverted the bands.", "Without spin–orbit coupling, the gap in r²SCAN+rVV10 of a compound of Pb, Bi or Po can be far wider than the real one, as it is in PbTe and Bi₂Te₃.", "With spin–orbit coupling a gap in r²SCAN+rVV10 is usually too narrow, unless the bands are inverted, so it needn't be nearer the real one than the gap without."], "caution": "Some of these results are doubtful; see the notes after them.", "values": {"refractive_index_at_long_wavelengths": 5.19, "electronic_permittivity": 27.0, "refractive_index_at_589_nm": 6.75, "refractive_index_at_589_nm_by_polarisation": {"across c": 6.7, "along c": 6.84}, "birefringence_at_long_wavelengths": 0.243, "birefringence_at_589_nm": 0.134, "abbe_number": null, "onset_of_direct_absorption_at_1_per_μm_eV": 1.01, "onset_above_band_gap_eV": 0.22, "onset_of_direct_absorption_at_10_per_μm_eV": 1.28, "direct_absorption_at_589_nm_per_μm": 100, "efficiency_of_an_ideal_solar_cell_0.5_μm_thick_by_direct_absorption_percent": 23.0}, "structure": {"cell": {"a": 4.403, "c": 105.11}, "sites": [["Bi", "6c", 0, 0, 0.2356], ["Bi", "6c", 0, 0, 0.2961], ["Bi", "6c", 0, 0, 0.4698], ["Sn", "3a", 0, 0, 0], ["Te", "6c", 0, 0, 0.0534], ["Te", "6c", 0, 0, 0.1171], ["Te", "6c", 0, 0, 0.1806], ["Te", "6c", 0, 0, 0.351], ["Te", "6c", 0, 0, 0.4148]], "relaxed_in": "r²SCAN+rVV10", "starting_structure": "a guess, made by putting other elements into another crystal's structure, and relaxing or resizing it with learned potentials"}, "ground_state": {"method": "r²SCAN+rVV10", "program": "dft", "energy_above_hull_meV_per_atom": 0, "magnetic_order": "none"}, "notes_on_the_results": {"notes": ["Spin–orbit coupling takes much of HSE06's gap, so this spectrum, which lacks it, may be far from the real one.", "Every transition is moved up by 0.15 eV, which makes the least direct gap 0.80 eV, as in HSE06. That is also its band gap.", "The transition across r²SCAN+rVV10's least direct gap, at the zone-boundary point k = (0, 0, 1.5), is weak: its Kane energy 2|p|²/m is 0.46 eV, as a mean over polarisations (0.00 across c and 1.4 along c). The first transition at that point whose mean Kane energy is 1 eV or more lies 0.31 eV higher.", "Up to 8 eV, the mean ε₂, smoothed by 0.1 eV, has peaks of 60 at 2.1 eV and 5.8 at 7.3 eV.", "Light of 589 nm lies above the direct gap, so the index there is the real part of a complex one, which we haven't tested and which can change fast with the wavelength. The mean index doesn't rise from 656 nm to 486, where it is 6.75 and 4.20, so it has no Abbe number.", "Sunlight (AM1.5G) offers 54.6 mA/cm² above the band gap of 0.80 eV, of which a film 500 nm thick on a mirror, with no reflection at its front, absorbs 48.8. With only the radiative loss of a perfect absorber with that gap, a film's efficiency would be 23.0%.", "Spin–orbit coupling, which is left out, narrows the least direct gap by 0.70 eV, and may move the onsets by as much. A solar cell's efficiency could be far from this one.", "Spin–orbit coupling may invert these bands, which would make this spectrum's edge false."]}, "run_times": {"this_property": ["HSE06 single point with band energies (17 atoms, 49 k-points, bands at 8 k-points): 61 s on 32 vCPUs (AMD EPYC).", "r²SCAN+rVV10 single point with independent-particle optics (17 atoms, 64 k-points, 233 bands, k·p interpolation between the k-points): 2.2 min on 4 vCPUs (AMD EPYC).", "r²SCAN+rVV10 single point with independent-particle optics (17 atoms, 64 k-points, 1 k-point for the optics, 29 empty bands): 79 s on 4 vCPUs (AMD EPYC).", "Together these used 47 vCPU-minutes."]}}